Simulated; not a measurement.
{"fragment": "SiH3N(CH3)2", "formula": "SiC2H9N", "covered_by": "Cl*, 10 in the cell, or 9.0 a nm²", "face": "CoSi₂(111)", "about": "Part of a network of reactions for the thermal atomic layer deposition of CoSi2 on itself. The slab was cut from the crystal at rev-vdW-DF2's lattice (a = 5.349 Å), and is 10.7 Å thick, with its lowest 50% of atoms held and Si outermost. In rev-vdW-DF2 it had the lowest surface energy of 18 endings of 9 low-index faces that aren't polar, each in its smallest cell, at chemical potentials midway between those of the film's equilibria with its two neighbouring solids. In rev-vdW-DF2's tests of this slab with Cl, CO and an adatom, a finer k-mesh than the energies' moved an energy of adsorption by up to 0.02 eV (1.6%), a wider cell (where the site was the same) by 0.01 eV (1.2%), and more held layers by 0.09 eV (7.5%), where the percentages are of those energies' mean size.", "method": "Plane-wave PAW DFT in our DFT code. rev-vdW-DF2 made the structures and vibrations, from starts that learned potentials proposed, and r²SCAN+rVV10, optB88-vdW and RPBE are single points on those structures. optB88-vdW is close kin to rev-vdW-DF2, so their agreement shows little. RPBE has no dispersion, so it binds large fragments too weakly, to the slab and to each other. A star marks what is adsorbed. Energies are electronic, with no zero-point energy unless they say so. PET-MAD ran with D3 dispersion. The slab is Co36Si72, with its lowest 54 atoms held, in a cell of 1.12 nm² by 30 Å, with a dipole correction. Its k-mesh is 2×2 shifted for structures and 3×3 shifted for energies, which are extrapolated from a Gaussian smearing of 0.2 eV. Each energy had a search for lower electronic states. rev-vdW-DF2's also tested for a magnet, and the other methods have spin only where it found one. In a bond or a structure the slab's atoms are marked (s) and the layer's (l), and z is from the slab's highest atom under the layer alone. Atoms count as bonded within 1.22 times the sum of their covalent radii plus 0.1 Å, and hollows of different stacking aren't told apart. Wavenumbers are with the slab held still, so by the reduced mass the stretch of a bond to one of its atoms is too low, by up to about half where that atom is much the lighter. The layer is held still too, so the stretch of a heavy atom's bond to one of its light atoms can be several times too low. The layer's copies are spectators, and whatever the equation names is added to them. Every structure has that same count, which stay whole on the slab but are arranged anew, and its energy is taken against the layer alone, as its own search arranged it, which needn't be the lowest way. What is added can squeeze the spectators into the rest of a small cell, which can cost more than on a wide face at this coverage. Only a metal atom that is added, bare or in a complex, may bond to spectators, and not if one of its ligands is their like. Any other bond to one counts as another species, and so as another step. Whether such a layer would form, or last at a process's temperature, isn't tested here.", "the_layer_alone_in_rev-vdW-DF2": {"copies_by_their_bonds": {"Cl to 1 Si": 9, "Cl to 1 Co and 1 Si": 1}, "it_rebuilds_the_face": "It moves atoms of the slab by up to about 1.5 Å."}, "known_errors": ["Against 9 binding energies of H, O and small molecules on Ru, Rh and Ir, derived from measurements, the mean absolute error was 0.33 eV (29% of the mean size) in rev-vdW-DF2, 0.49 (43%) in r²SCAN+rVV10, 0.33 (29%) in optB88-vdW and 0.29 (25%) in RPBE. In rev-vdW-DF2, all of them were too strong. RPBE's error is mostly that of NH₃ and two alkanes, which it binds too weakly or not at all. In rev-vdW-DF2, 7 differences between them of over 0.2 eV (0.61 on average) were 25% off, and 100% had the right sign. So rev-vdW-DF2 missed our pass mark (0.2 eV and 25%, with differences under 50% off and 85% right in sign). Trends between faces are barely tested. No measured case had a halogen, a precursor or a large ligand, or was on Mo or a compound.", "That check is of clean faces. Among spectators only two values were checked, water's binding among O on Ru and CO's barrier to burning among O on Rh (with 0.44 of a layer, against the measured 0.5), and the mean absolute error was 0.18 eV (20% of the mean size) in rev-vdW-DF2, 0.33 (37%) in r²SCAN+rVV10, 0.18 (21%) in optB88-vdW and 0.27 (30%) in RPBE. These are too few for a pass.", "A lower arrangement may exist. A fragment that is no step's reactant has seldom had such a start.", "Of 161 random states and tops on covered faces, a search twice as long from another seed found one lower by over 0.1 eV for 29 (18%), by 1.12 eV at most, and only a higher one for 25. It found one for 1 of the 2 that had none.", "In 14 random cases with no spin in the narrower cells, VASP's r²SCAN+rVV10 gave the saddles' heights over their two ends within 0.008 eV of this program's on average (1.0% of their mean size), and 0.04 eV at worst."], "search": "The learned potential PET-MAD relaxed 112 starts, and then 64 changes to the lowest. The starts brought the free molecule down onto the layer or into a hole in it, or took its poses from the clean face, so a lower form may lie behind a barrier. Some were set aside, as a spectator rose out of contact with the slab (3 starts); it bonded to a spectator (1 start); one of the slab's atoms left its site (1 start). Another learned potential relaxed the lowest again. DFT relaxed 5 of the proposed structures.", "reaction": "SiH3N(CH3)2(g) → SiH3N(CH3)2*", "its_energy_eV": {"covered": {"rev-vdW-DF2": -0.41, "r²SCAN+rVV10": -0.42, "optB88-vdW": -0.55, "RPBE": 0.14, "range": "0.69 eV, 182% of their mean size (0.14 eV without RPBE)", "signs": "differ, but only by RPBE's"}, "clean": {"rev-vdW-DF2": -1.0, "r²SCAN+rVV10": -1.15, "optB88-vdW": -1.03, "RPBE": 0.07}}, "rise_from_the_clean_face_eV": {"rev-vdW-DF2": 0.59, "r²SCAN+rVV10": 0.73, "optB88-vdW": 0.49, "RPBE": 0.07, "range": "0.66 eV, 140% of their mean size (0.24 eV without RPBE)", "signs": "agree"}, "in_rev-vdW-DF2": {"bonded": "it lies clear of the slab", "bonded_on_the_clean_face": "N to 1 Si", "bonds_to_the_slab_Å": "none, and the nearest contact is 4.86 Å", "own_bonds_Å": {"C1–N5": 1.45, "N5–C6": 1.45, "N5–Si10": 1.74, "Si10–H11": 1.49, "Si10–H12": 1.5, "Si10–H13": 1.49}, "bader_charge_e": 0.17, "bader_charges_e": {"C1": 0.35, "N5": -1.4, "C6": 0.35, "Si10": 2.76}, "work_function_eV": {"the_layer_alone": 5.88, "with_it": 5.3}, "wavenumbers_cm-1": "25 32 43 58 76 78 136 145 205 244 275 361 640 653 692 884 919 937 989 1052 1074 1115 1178 1260 1397 1419 1420 1430 1440 1463 2098 2164 2180 2869 2873 2927 2933 3006 3010", "to_the_nearest_spectators_Å": ["H2–Cl(l) 3.09", "N5–Cl(l) 3.09", "H8–Cl(l) 3.13"], "structure_Å": "C1 0.00 0.00 4.61; H2 -0.36 0.69 3.83; H3 -0.46 -0.98 4.44; H4 -0.35 0.38 5.59; N5 1.45 -0.10 4.56; C6 2.14 1.17 4.64; H7 1.99 1.66 5.63; H8 1.76 1.86 3.87; H9 3.22 1.03 4.48; Si10 2.26 -1.62 4.81; H11 3.63 -1.49 4.25; H12 2.38 -1.99 6.26; H13 1.47 -2.68 4.12; Cl(l) -2.02 -0.45 1.49; Cl(l) 1.58 -0.25 1.48; Cl(l) 3.51 2.97 1.52"}, "notes": ["SiH3N(CH3)2* is bound differently on the clean face (N to 1 Si), so the two faces' values are of unlike states."], "notes_on_the_results": {"doubts": ["SiH3N(CH3)2*, with the layer, moves an atom of the slab by about 1.46 Å, so it doesn't simply lie on the face as that was cut."]}, "run_times": ["a search for a fragment's layers with the learned potential PET-MAD (126 atoms): 2,509 s on 16 vCPUs (AMD EPYC).", "anneals by molecular dynamics, and relaxations with a learned potential, and not DFT (118 atoms): 99 s on one shared H100.", "relaxations with a learned potential, and not DFT, 2 runs (118 to 131 atoms): 2 s each on one shared H100.", "rev-vdW-DF2 relaxation of a slab in our DFT code, 9 runs (118 to 131 atoms): 76 to 456 s each on 16 vCPUs (AMD EPYC, Intel Xeon).", "rev-vdW-DF2 single point on a slab in our DFT code, with a search for lower electronic states, 4 runs (118 to 131 atoms): 38 to 507 s each on 16 vCPUs (AMD EPYC).", "a search for a fragment's poses with the learned potential PET-MAD (121 atoms): 1,353 s on 16 vCPUs (AMD EPYC).", "a search for a fragment's poses among spectators with the learned potential PET-MAD (131 atoms): 957 s on 16 vCPUs (Intel Xeon).", "r²SCAN+rVV10 single point on a slab in our DFT code, with a search for lower electronic states, 2 runs (118 to 131 atoms): 235 to 653 s each on 16 vCPUs (AMD EPYC, Intel Xeon).", "optB88-vdW single point on a slab in our DFT code, with a search for lower electronic states, 2 runs (118 to 131 atoms): 89 to 251 s each on 16 vCPUs (AMD EPYC, Intel Xeon).", "RPBE single point on a slab in our DFT code, with a search for lower electronic states, 2 runs (118 to 131 atoms): 58 to 98 s each on 16 vCPUs (AMD EPYC, Intel Xeon).", "rev-vdW-DF2 force constants of an adsorbate by finite differences in our DFT code, 3 runs (131 atoms): 462 to 2,034 s each on 16 vCPUs (AMD EPYC, Intel Xeon)."]}